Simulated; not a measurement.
{"formula": "Cs2TiI5Br", "space_group": "I4mm", "property": "band gap", "method": {"name": "HSE06, without phonons or spin–orbit coupling, but for the values that name the coupling", "program": "dft", "known_error": "We have no test on such crystals, and in our tests on other compounds of early transition metals HSE06 was usually wider than the measured gap, mostly an edge of absorption, by 0.4 to 1.0 eV."}, "notes": ["The change that spin–orbit coupling makes to the gap is from HSE06 made self-consistent with it.", "Coordinates of k are in the reciprocal axes of the conventional cell."], "values": {"band_gap_eV": 1.75, "gap_type": "indirect", "valence_top_at": "Γ", "conduction_bottom_at": "zone-boundary point k = (0, 0, 1)", "least_direct_gap_eV": 1.79, "least_direct_gap_at": "zone-boundary point k = (0, 0, 1)", "band_gap_with_spin_orbit_eV": 1.5, "least_direct_gap_with_spin_orbit_eV": 1.55}, "structure": {"cell": {"a": 8.033, "c": 11.206}, "sites": [["Cs", "4b", 0, 0.5, 0], ["Ti", "2a", 0, 0, 0.2446], ["I", "2a", 0, 0, 0.4915], ["I", "8c", 0.2434, 0.2434, 0.2499], ["Br", "2a", 0, 0, 0.0226]], "relaxed_in": "r²SCAN+rVV10", "starting_structure": "a calculated one from the Alexandria database"}, "ground_state": {"method": "r²SCAN+rVV10", "program": "dft", "energy_above_hull_meV_per_atom": 4, "band_gap_eV": 0.98, "band_gap_with_spin_orbit_eV": 0.78, "magnetic_order": "none"}, "run_times": {"this_property": ["HSE06 single point with band energies (9 atoms, 75 k-points, bands at 4 k-points): 49 s on 16 vCPUs (Intel Xeon).", "HSE06 single point (9 atoms, 16 k-points): 12 s on 16 vCPUs (AMD EPYC).", "HSE06+SOC single point (9 atoms, 16 k-points): 3.3 min on 16 vCPUs (Intel Xeon).", "Together these used 69 vCPU-minutes."]}}